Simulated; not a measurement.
{"formula": "AgPSe3", "space_group": "P2_1/c", "property": "Bader charges", "method": {"name": "r²SCAN+rVV10, with Bader's analysis of the density", "program": "our DFT code", "known_error": "In our tests on over 100 crystals, our DFT code's and VASP's mean charges of an element differed by 0.01 e in the median, and by about 0.3 e at most, in perchlorates, where our DFT code's match a calculation with all the electrons."}, "notes": ["Sites are numbered by element in the order of the structure's list, and are given only where an element's atoms differ by 0.05 e or more.", "A Bader charge is not an oxidation state: in a salt it's usually smaller, and in an alloy it also counts how the atoms share the space.", "Our own script averages the atoms' charges, and gives any maximum of the density on a bond between two like atoms of a non-metal or metalloid to those atoms.", "Electrons between the atoms, as in an electride, count as an atom's unless the density has a maximum there.", "The remaining notes are on the crystal's structure and ground state.", "r²SCAN+rVV10 puts Cu's and Ag's filled d levels too high, so such a compound's gap is typically 0.6 to 1.1 eV too narrow, and can close."], "caution": "The crystal's structure or ground state is in some doubt; see the notes after the results.", "values": {"mean_charges_e": {"Ag": 0.44, "P": 0.39, "Se": -0.28}, "charges_of_unlike_sites_e": {"Se1": -0.3, "Se2": -0.27, "Se3": -0.25}, "mean_basin_volumes_Å3": {"Ag": 19.4, "P": 14.8, "Se": 27.7}}, "structure": {"cell": {"a": 6.647, "b": 6.757, "c": 11.495, "beta": 114.64}, "sites": [["Ag", "4e", 0.2162, 0.1139, 0.1835], ["P", "4e", 0.3721, 0.6094, 0.4409], ["Se", "4e", 0.1191, 0.05, 0.7725], ["Se", "4e", 0.2126, 0.7184, 0.5596], ["Se", "4e", 0.4431, 0.1531, 0.6]], "relaxed_in": "r²SCAN+rVV10", "starting_structure": "a calculated one from the Alexandria database"}, "ground_state": {"method": "r²SCAN+rVV10", "program": "our DFT code", "energy_above_hull_meV_per_atom": 53, "magnetic_order": "none"}, "notes_on_the_results": {"notes": ["The remaining notes are on the crystal's structure and ground state.", "Another structure of this formula, one built by analogy in space group C2/m, lies 38 meV per atom below the crystal."]}, "run_times": {"this_property": ["Our DFT code, r²SCAN+rVV10 single point with Bader charges (20 atoms, 192 k-points): 19 s on 16 vCPUs (AMD EPYC)."]}}